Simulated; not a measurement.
{"formula": "Rh2CoAl", "space_group": "P4/mmm", "property": "band gap", "method": {"name": "HSE06, without phonons or spin–orbit coupling", "program": "dft", "known_error": "In our tests HSE06 closed several narrow gaps, of up to 0.3 eV, and an optical one of 0.75 eV. A zero can also be false where the real crystal has a lower symmetry."}, "notes": ["The remaining notes are on the crystal's structure and ground state.", "r²SCAN puts the magnetic metals Cr, Fe and Co too low in energy beside many of their compounds, so one that has been made can seem unstable, most of all where that element is among its competing phases.", "r²SCAN can give a metal moments that are too large, or that the real one lacks, and can choose the wrong order."], "structure": {"cell": {"a": 2.922, "c": 6.1}, "sites": [["Rh", "2g", 0, 0, 0.2554], ["Co", "1c", 0.5, 0.5, 0], ["Al", "1d", 0.5, 0.5, 0.5]], "relaxed_in": "r²SCAN", "starting_structure": "a calculated one from the Alexandria database"}, "values": {"band_gap_eV": 0.0}, "ground_state": {"method": "r²SCAN", "program": "dft", "energy_above_hull_meV_per_atom": 50, "band_gap_eV": 0.0, "magnetic_order": "ferromagnetic"}, "notes_on_the_results": {"notes": ["Neither spin has a gap at the Fermi level in HSE06.", "HSE06's result is from a start with a U on the d or f orbitals (but none in the result), which ends 41 meV per atom below the usual start, with no atom moved."]}, "run_times": {"this_property": ["HSE06 single point with band energies (4 atoms, 405 k-points, bands at 12 k-points, spin-polarised): 2.3 min on 16 vCPUs (Intel Xeon).", "HSE06 single point (4 atoms, 405 k-points, spin-polarised): 15 s on 16 vCPUs (Intel Xeon).", "HSE06 single point with band energies (4 atoms, 405 k-points, bands at 12 k-points, spin-polarised): 22 s on 16 vCPUs (Intel Xeon).", "Together these used 47 vCPU-minutes."]}}